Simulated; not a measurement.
{"formula": "CoPdGe4", "space_group": "R-3m", "property": "Bader charges", "method": {"name": "r²SCAN, with Bader's analysis of the density", "program": "our DFT code", "known_error": "In our tests on over 100 crystals, our DFT code's and VASP's mean charges of an element differed by 0.01 e in the median, and by about 0.3 e at most, in perchlorates, where our DFT code's match a calculation with all the electrons."}, "notes": ["Sites are numbered by element in the order of the structure's list, and are given only where an element's atoms differ by 0.05 e or more.", "A Bader charge is not an oxidation state: in a salt it's usually smaller, and in an alloy it also counts how the atoms share the space.", "Our own script averages the atoms' charges, and gives any maximum of the density on a bond between two like atoms of a non-metal or metalloid to those atoms.", "Electrons between the atoms, as in an electride, count as an atom's unless the density has a maximum there.", "The remaining notes are on the crystal's structure and ground state.", "r²SCAN puts the magnetic metals Cr, Fe and Co too low in energy beside many of their compounds, so one that has been made can seem unstable, most of all where that element is among its competing phases."], "structure": {"cell": {"a": 3.976, "c": 21.409}, "sites": [["Co", "3a", 0, 0, 0], ["Pd", "3b", 0, 0, 0.5], ["Ge", "6c", 0, 0, 0.1122], ["Ge", "6c", 0, 0, 0.3731]], "relaxed_in": "r²SCAN", "starting_structure": "a guess, made by putting other elements into a known structure and scaling its cell"}, "values": {"mean_charges_e": {"Co": -0.28, "Pd": -0.55, "Ge": 0.21}, "charges_of_unlike_sites_e": {"Ge1": 0.25, "Ge2": 0.16}, "mean_basin_volumes_Å3": {"Co": 12.4, "Pd": 18.3, "Ge": 16.8}}, "ground_state": {"method": "r²SCAN", "program": "our DFT code", "energy_above_hull_meV_per_atom": 101, "magnetic_order": "none"}, "run_times": {"this_property": ["Our DFT code, r²SCAN single point with Bader charges (6 atoms, 1,323 k-points): 23 s on 4 vCPUs (AMD EPYC)."]}}